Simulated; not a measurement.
{"formula": "LaRhIrSb2", "space_group": "P4/nmm", "property": "orbital make-up of the electronic states", "method": {"name": "r²SCAN, with Löwdin's projections of the states", "program": "our DFT code", "known_error": "In our tests on 61 crystals, our DFT code and VASP agreed within 0.05 eV on a centre and 1 point on a share nine times in ten, but another choice of orbitals often changes a share by 10 to 60% of itself, and typically moves a centre by 0.1 eV, or by 0.3 for an early metal's d and 0.7 for a metal's p."}, "notes": ["Our DFT code projects the states on free atoms' orbitals, made orthogonal by Löwdin's method, and our own script averages over energy, so counts and shares are approximate.", "A shell's centre is the mean energy of the middle 80% of its filled states, over all its element's atoms, and its marks are the means around their 10% and 90% points. Its count includes its share of the bonds, so a formally empty shell has one too.", "Energies are from the Fermi level, and states are counted down to −12 eV, or −17 for La 5d, Sb 5s and Sb 5p. A shell may have gaps between its marks, so its centre is a mean and needn't be a level. Weight in a distant band can pull a mark far out, and the centre too.", "Densities of states are of both spins, and are converged to about 5%, except beside narrow peaks and in dips. Those at the Fermi level are averaged over about 0.1 eV, so beside a steep edge they take in its tail.", "The rest of the states lies in shells that aren't named, such as most elements' outer s, or in no orbital, as between the atoms. Most metals' empty p shells aren't projected on, so their neighbours' counts and shares take in part of that weight.", "The d shell of La is wide enough to take in part of the neighbours' states, so its weight in the filled states and at the Fermi level can be too high.", "The f shell of La is empty in the free atom, so its count is mixed in from other states, and its weight in the filled states and at the Fermi level depends much on the projection.", "These states are calculated without spin–orbit coupling, which would split Ir 5d and Sb 5p.", "The remaining notes are on the crystal's structure and ground state.", "The magnetic orders were compared without spin–orbit coupling, which is strong on Rh, and can change which is lowest."], "caution": "The crystal's structure or ground state is in some doubt; see the notes after the results.", "structure": {"origin_choice": 2, "cell": {"a": 4.592, "c": 10.402}, "sites": [["La", "2c", 0.25, 0.25, 0.2487], ["Rh", "2a", 0.75, 0.25, 0], ["Ir", "2c", 0.25, 0.25, 0.6201], ["Sb", "2b", 0.75, 0.25, 0.5], ["Sb", "2c", 0.25, 0.25, 0.8707]], "relaxed_in": "r²SCAN", "starting_structure": "a calculated one from the Open Quantum Materials Database"}, "values": {"filled_shells": {"La 5d": {"electrons_per_atom": 2.2, "centre_eV": -2.57, "lower_mark_eV": null, "upper_mark_eV": -0.4}, "La 4f": {"electrons_per_atom": 0.2, "centre_eV": -1.83, "lower_mark_eV": -5.0, "upper_mark_eV": -0.2}, "Rh 4d": {"electrons_per_atom": 8.5, "centre_eV": -2.56, "lower_mark_eV": -4.5, "upper_mark_eV": -1.1}, "Ir 5d": {"electrons_per_atom": 8.2, "centre_eV": -3.14, "lower_mark_eV": -5.4, "upper_mark_eV": -1.4}, "Sb 5s": {"electrons_per_atom": 1.5, "centre_eV": -10.36, "lower_mark_eV": -11.8, "upper_mark_eV": -5.9}, "Sb 5p": {"electrons_per_atom": 3.3, "centre_eV": -4.07, "lower_mark_eV": -6.3, "upper_mark_eV": -1.0}}, "states_at_the_fermi_level_per_eV_per_atom": 0.59, "mean_states_per_eV_per_atom_in_ranges_from_the_fermi_level": {"−1.5 to 0 eV": 0.59, "−0.3 to 0 eV": 0.5, "0 to 0.3 eV": 0.59, "0 to 1.5 eV": 0.41}, "shares_at_the_fermi_level_percent": {"Rh 4d": 28, "La 5d": 25, "Sb 5p": 22, "Ir 5d": 12, "La 4f": 4, "Sb 5s": 3, "the rest": 7}, "states_at_the_fermi_level_per_eV_per_atom_of_its_element": {"La 5d": 0.72, "La 4f": 0.12, "Rh 4d": 0.82, "Ir 5d": 0.36, "Sb 5s": 0.044, "Sb 5p": 0.32}}, "ground_state": {"method": "r²SCAN", "program": "our DFT code", "energy_above_hull_meV_per_atom": 0, "magnetic_order": "antiferromagnetic", "kind_of_order_is_decided_in_this_method": false}, "notes_on_the_results": {"notes": ["Part of La 5d lies far down, among the s bands, which pull its lower mark down to −7.9 eV, so that isn't given as a value.", "Within 1.5 eV of the Fermi level the density of states, per eV and atom and averaged over about 0.1 eV, is highest (0.86) at the lower end of that range. Within 1.5 eV of the Fermi level it is lowest (0.29) at +0.95 eV.", "The remaining notes are on the crystal's structure and ground state.", "The magnetic order is undecided, since the lowest states are too close to rank with confidence. DFT often gives a metal weak moments that the real one lacks, so this one's may not be real."]}, "run_times": {"this_property": ["Our DFT code, r²SCAN single point with density of states (20 atoms, 192 k-points, 784-point k-mesh for the density of states, spin-polarised): 90 s on 16 vCPUs (AMD EPYC)."]}}